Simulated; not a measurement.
{"formula": "CuV2S4", "space_group": "Fd-3m", "property": "the elastic constants, and the bulk, shear and Young's moduli, in HSE06", "method": {"name": "small strains in HSE06, starting from the crystal as relaxed in HSE06", "program": "dft", "run_in": "HSE06", "as_run": ["There are no reliable elastic constants in HSE06. By its stresses some strain costs next to nothing, or lowers the energy. That shows little in a magnet with next to no gap, since in our tests this calculation made 3 of 14 such crystals seem unstable, bcc Fe and fcc Ni among them."], "in_general": "The crystal is relaxed in HSE06, with D3 dispersion if its ground state is in HSE06+D3 or has layers, chains or molecules, and strained slightly along each independent direction, in its magnetic order. Each cell's atoms are relaxed on a coarse k-mesh, and r²SCAN's change of stress on a fine one corrects for that, except in magnetic, correlated or nearly gapless insulators. The moduli are Hill's means at 0 K. The DFT code relaxes the crystal and each strained cell's atoms, and gives the stresses. Our own scripts combine them and fit the constants.", "caveats": ["Those differ slightly, which adds to the error of any difference between the runs, and can by itself fail a check."]}, "caution": "Some of these results are doubtful; see the notes after them.", "values": {"bulk_modulus_in_HSE06_in_GPa": null, "shear_modulus_in_HSE06_in_GPa": null, "Young's_modulus_in_HSE06_in_GPa": null}, "structure": {"origin_choice": 2, "cell": {"a": 9.922}, "sites": [["Cu", "8a", 0.125, 0.125, 0.125], ["V", "16d", 0.5, 0.5, 0.5], ["S", "32e", 0.2568, 0.2568, 0.2568]], "relaxed_in": "HSE06", "starting_structure": "a calculated one from the Materials Project"}, "notes_on_the_results": {"notes": ["There are no reliable elastic constants in HSE06. By its stresses some strain costs next to nothing, or lowers the energy. That shows little in a magnet with next to no gap, since in our tests this calculation made 3 of 14 such crystals seem unstable, bcc Fe and fcc Ni among them.", "A linear fit to the stresses all the same gives, in GPa, C₁₁ = 83.3, C₁₂ = 93.8, C₄₄ = 38.4 (atoms relaxed under strains of about 2%, averaged over magnetic domains). By those the crystal would be mechanically unstable. These numbers may be far off, and don't count as results."]}, "run_times": {"this_calculation": ["r²SCAN relaxation in a fixed cell for the elastic constants, 5 runs (14 atoms, 8×8×8 k-mesh, spin-polarised): from 4.7 min (4 steps) to 7.3 min (5 steps) on 16 vCPUs, summing to 29 min.", "r²SCAN relaxation in a fixed cell for the elastic constants, with its SCF unconverged, 4 runs (14 atoms, 8×8×8 k-mesh, spin-polarised): from 5.8 min to 14 min (2 steps) on 16 vCPUs, summing to 34 min.", "HSE06 relaxation in a fixed cell for the elastic constants, 5 runs (14 atoms, 3×3×3 k-mesh, spin-polarised): from 15 min (4 steps) to 25 min (7 steps) on 16 vCPUs, summing to 89 min.", "r²SCAN single point for the elastic constants, 9 runs (14 atoms, spin-polarised): from 8 s (3×3×3 k-mesh) to 16 s (50 k-points) on 4 vCPUs (AMD EPYC), summing to 1.8 min.", "r²SCAN single point for the elastic constants, 5 runs (14 atoms, 8×8×8 k-mesh, spin-polarised): 82 s to 2.8 min each on 16 vCPUs, summing to 11 min.", "r²SCAN single point for the elastic constants, with its SCF unconverged (14 atoms, 8×8×8 k-mesh, spin-polarised): 6.0 min on 16 vCPUs (Intel Xeon).", "HSE06 single point for the elastic constants, 4 runs (14 atoms, 50 k-points, spin-polarised): 19 to 64 min each on 16 vCPUs, summing to 2.1 h.", "Together these used 79 vCPU-hours."]}}